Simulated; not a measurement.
{"formula": "NaTbSnCl6", "space_group": "P-31c", "property": "refractive index and optical absorption", "method": {"name": "r²SCAN+rVV10 by independent particles, moved to HSE06's gap, without excitons, local fields, phonons or spin–orbit coupling", "program": "our DFT code", "known_error": "We have no test with 4f electrons held in the core, and in our tests on 54 other crystals with direct gaps over 1.2 eV, it missed the refractive index measured below the gap by 3% on average."}, "notes": ["The 4f electrons of Tb are held in the core, so every transition from or to them is missing, and the real crystal can absorb light below these onsets.", "The onsets rest on HSE06's gap, which is too narrow in such halides, and leave out excitons, which lower a real edge and so take back part of that error. In our tests on five, that gap lay from 1.5 eV under the measured edge of absorption to 0.3 above it.", "The remaining notes are on the crystal's structure and ground state.", "Tb is calculated as trivalent, with its 4f electrons held in the core, so their moment and levels are left out. Its PAW file is pslibrary's, regenerated with an added f projector that was set by agreement with VASP.", "The gap in r²SCAN+rVV10 is usually too narrow, but the 4f levels that are left out, above all Pr's and Tb's, can really lie inside a wide gap, and make the real one narrower still.", "The ground state's values with spin–orbit coupling are our DFT code's without it, plus the changes that VASP finds in r²SCAN, since our DFT code can't add it with our PAW files that hold 4f electrons in the core."], "caution": "Some of these results are doubtful; see the notes after them.", "values": {"refractive_index_at_long_wavelengths": 1.89, "electronic_permittivity": 3.57, "refractive_index_at_589_nm": 1.95, "refractive_index_at_589_nm_by_polarisation": {"across c": 1.96, "along c": 1.94}, "birefringence_at_long_wavelengths": 0.017, "birefringence_at_589_nm": 0.016, "abbe_number": 20, "onset_of_direct_absorption_at_1_per_μm_eV": 4.4, "onset_above_band_gap_eV": 0.29, "onset_of_direct_absorption_at_10_per_μm_eV": 4.57, "direct_absorption_at_589_nm_per_μm": 0, "efficiency_of_an_ideal_solar_cell_0.5_μm_thick_by_direct_absorption_percent": 0.0}, "structure": {"cell": {"a": 6.878, "c": 12.128}, "sites": [["Na", "2c", "1/3", "2/3", 0.25], ["Tb", "2d", "2/3", "1/3", 0.25], ["Sn", "2b", 0, 0, 0], ["Cl", "12i", 0.0108, 0.3529, 0.6267]], "relaxed_in": "r²SCAN+rVV10", "starting_structure": "a calculated one from the Alexandria database"}, "ground_state": {"method": "r²SCAN+rVV10", "program": "our DFT code", "energy_above_hull_meV_per_atom": 40, "magnetic_order_without_4f_moments": "none"}, "notes_on_the_results": {"notes": ["Every transition is moved up by 0.60 eV, which makes the least direct gap 4.38 eV, as in HSE06. The band gap in HSE06 is 4.11 eV, and without phonons nothing is absorbed between the two.", "The transition across r²SCAN+rVV10's least direct gap, at Γ, is allowed: its Kane energy 2|p|²/m is 3.69 eV, as a mean over polarisations (3.9 across c and 3.2 along c). That is summed over the 3 transitions within about 0.03 eV of the lowest.", "The polarisations' onsets lie close together: their spread, from where one reaches 1 per μm to where all do, is 0.02 eV.", "Up to 11 eV, the mean ε₂, smoothed by 0.1 eV, has peaks of 5.2 at 4.8 eV, 5.0 at 6.9 eV and 3.3 at 10.0 eV.", "Spin–orbit coupling, which is left out, narrows the least direct gap by an estimated 0.22 eV, and may move the onsets by as much."]}, "run_times": {"this_property": ["Our DFT code, HSE06 single point with band energies (18 atoms, 12 k-points, bands at 4 k-points): 1.9 min on 16 vCPUs (Intel Xeon).", "Our DFT code, r²SCAN+rVV10 single point with independent-particle optics (18 atoms, 48 k-points, 175 bands, k·p interpolation between the k-points): 1.9 min on 4 vCPUs (Intel Xeon).", "Our DFT code, r²SCAN+rVV10 single point with independent-particle optics (18 atoms, 48 k-points, 1 k-point for the optics, 54 empty bands): 77 s on 4 vCPUs (Intel Xeon).", "Together these used 43 vCPU-minutes."]}}